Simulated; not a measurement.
{"formula": "HgCd2S3", "space_group": "Cc", "property": "point defect", "of": {"defect": "interstitial H"}, "method": {"name": "HSE06 supercell at one k-point, with the atoms held where r²SCAN+rVV10 left them after a search in PBEsol, and corrected for its size", "program": "VASP 6.6.1, with our DFT code for the band gap and the permittivities, and pydefect 0.10.1 for the correction", "known_error": "Hydrogen's levels were 0.09 eV from measured ones on average in eight semiconductors."}, "notes": ["Charges from +1 to −1 were calculated, in a supercell of 48 atoms whose images lie 11.0 Å apart. There, at one mean-value k-point, away from Γ, VASP relaxed eleven defect structures with PBEsol, and then, with r²SCAN+rVV10, the best at each charge that the defect held. A relaxation stops, often at its first step in the second functional, once it is predicted to gain under 4 meV more in the first or 8 meV in the second, and that gain is counted. One that runs out of steps may have up to 50 meV left. The size correction (after Kumagai and Oba) uses a static permittivity of 11.8 to 12.6 by axis.", "Only its likeliest places were calculated, so a lower one may have been missed. Only the nearest neighbours are listed, so longer bonds may be left out.", "A shallow level's depth isn't the hybrid's own, since the model takes its mass and permittivity from the study in r²SCAN.", "The remaining notes are on the crystal's structure and ground state.", "Without spin–orbit coupling, a narrow gap in r²SCAN+rVV10 of a compound of Sb, Te, Hg or Tl can be too wide as well as too narrow."], "caution": "Some of these results are doubtful; see the notes after them.", "values": {"host_band_gap_eV": 1.52, "stable_charges": [1, 0], "transition_levels": [{"charges": "+1/0", "above_valence_band_eV": 1.51, "below_conduction_band_eV": 0.01, "kind": "shallow donor"}]}, "structure": {"cell": {"a": 7.182, "b": 12.436, "c": 7.188, "beta": 109.53}, "sites": [["Hg", "4a", 0, 0.0841, 0], ["Cd", "4a", 0.0001, 0.25, 0.5002], ["Cd", "4a", 0.4985, 0.0829, 0.5002], ["S", "4a", 0.3729, 0.4159, 0.123], ["S", "4a", 0.3739, 0.2483, 0.6266], ["S", "4a", 0.3774, 0.0837, 0.1266]], "relaxed_in": "r²SCAN+rVV10", "starting_structure": "a calculated one from the Alexandria database"}, "ground_state": {"method": "r²SCAN+rVV10", "program": "our DFT code", "energy_above_hull_meV_per_atom": 18, "magnetic_order": "none"}, "notes_on_the_results": {"notes": ["VASP then ran HSE06 on two of the defect's structures and on the perfect cell, with the atoms held. Those are the states that were stable in r²SCAN or might become so, and the hybrid hasn't tested any other charge. The valence-band top is the perfect cell's highest level, moved by r²SCAN's step from its k-point to the true top, and the gap of 1.5 eV is HSE06's by our DFT code. These values leave out spin–orbit coupling, which hardly changes the ground state's gap.", "As the Fermi level rises through the gap, the defect's charge goes from +1 to 0. (+1/0) is shallow: no deeper state of its electron was found, and a hydrogen-like model with a calculated band mass of 0.12 free-electron masses binds it by roughly 0.012 eV. No negative state was found to be stable in the gap.", "Counting from the valence-band top, the study from r²SCAN+rVV10's energies, in the same gap, has (+1/0) shallow, about 0.012 eV from the conduction-band bottom by a hydrogen-like model.", "At a charge of +1, it has 1 S at 1.32 Å, and one Cd atom has moved 0.7 Å away from it.", "In HSE06 some of the charge is in a band at a charge of 0, so that state is left out.", "These further numbers aren't settled. A state at a charge of 0 isn't counted, since some of the charge is in a band. If it is counted, then by HSE06's own states, at +1 and 0, (+1/0) lies 0.68 eV inside the conduction band. The energy of so spread an electron depends on the cell. At its one k-point, the perfect crystal's lowest empty level lies 0.93 eV above the conduction-band bottom, and the electron gains up to 0.11 eV by exchange with itself."]}, "run_times": {"this_property": ["Our DFT code, r²SCAN single point, 2 runs (12 atoms): 10 s (32 k-points) and 32 s (135 k-points) on 4 vCPUs (AMD EPYC).", "Our DFT code, r²SCAN single point with band energies (12 atoms, 84 k-points, bands at 150 k-points): 22 s on 16 vCPUs (AMD EPYC).", "Our DFT code, r²SCAN single point with band energies, 2 runs (12 atoms): 18 s (4×4×4 k-mesh, bands at 4 k-points) and 33 s (84 k-points, bands at 5 k-points) on 4 vCPUs (AMD EPYC).", "Our DFT code, HSE06 single point (12 atoms, 63 k-points): 2.4 min on 16 vCPUs (AMD EPYC).", "Our DFT code, r²SCAN DFPT Γ-point phonons, permittivity and Born charges with their ground state (12 atoms, 84 k-points, 288-point k-mesh for the density and further k-points of its own for the field's response): 5.0 min on 16 vCPUs (AMD EPYC).", "pydefect, finite-size charge corrections, 12 runs: 2 to 3 s each on 4 vCPUs, summing to 29 s.", "Its runs, timed or not, include those on the perfect crystal, and the semilocal search for the defect's structures."]}}